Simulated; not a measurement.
{"formula": "La3Se4", "space_group": "I-43d", "property": "relaxed structure and ground state", "method": {"name": "AM05", "program": "VASP 6.6.1", "in_general": "The crystal is relaxed with density functional theory in VASP, a plane-wave PAW code, using AM05, a GGA functional, with spin. DFT starts from a learned potential's guess (PET-MAD or PET-OMat) where that lies near the starting structure, and from the starting structure too where the guess goes far. A few collinear magnetic orders are tried wherever a moment survives, and the relaxation keeps the starting symmetry unless such an order lowers it. All this is at 0 K, for perfectly ordered crystals, without zero-point energy, spin–orbit coupling, a Hubbard U or long-range dispersion forces. VASP gives the energies, forces and stresses, and our own optimiser moves the atoms and the cell, with the stress corrected for the finite cutoff."}, "structure": {"cell": {"a": 8.962}, "sites": [["La", "12a", 0.375, 0, 0.25], ["Se", "16c", 0.0764, 0.0764, 0.0764]], "relaxed_in": "AM05", "starting_structure": "a measured one from the Crystallography Open Database", "before_relaxation": {"space_group": "I-43d", "cell": {"a": 9.06}, "sites": [["La", "12a", 0.375, 0, 0.25], ["Se", "16c", 0.075, 0.075, 0.075]]}}, "values": {"volume_Å3_per_atom": 25.7, "density_g_per_cm3": 6.76, "formation_energy_eV_per_atom": -2.022, "band_gap_eV": 0.0, "magnetic_order": "none"}, "measured": ["Measured at an unlisted temperature: a = 9.060 Å (Solid Compound of Transition Elements, Int. Conference Stuttgart 1979, page 114, 1973; COD 1537932). The relaxed volume is 3.2% smaller. In the measured cell, the relaxed fractional coordinates put every atom within 0.03 Å of its measured place."], "notes_on_the_results": {"notes": ["Relaxed La₃Se₄: space group I-43d, 14 atoms in the primitive cell, 25.70 Å³ per atom, 6.76 g/cm³", "Neighbours: La has 8 Se (4 at 3.04 and 4 at 3.17 Å). Se has 6 La (3 at 3.04 and 3 at 3.17 Å).", "Formation energy: −2.022 eV per atom, from double hcp La (space group P6_3/mmc) and trigonal Se (space group P3_121).", "Magnetism: no moments. No lower state came from starting with parallel spins.", "Band gap (AM05): none, so it is a metal. The density of states at the Fermi level, averaged over about 0.1 eV, is 0.95 per eV per atom."]}, "run_times": {"this_calculation": ["VASP, AM05 single point, 4 runs (14 atoms): from 30 s (4×4×4 k-mesh, light settings) to 52 s (5×5×5 k-mesh) on 16 vCPUs, summing to 2.6 min.", "The learned potential PET-OMat, finite-difference Hessian to precondition DFT's relaxation (14 atoms): 7 s on 4 vCPUs (Intel Xeon).", "VASP, AM05 relaxation (14 atoms, 4×4×4 k-mesh, 4 steps): 2.2 min on 16 vCPUs (AMD EPYC).", "VASP, AM05 single point with band energies (14 atoms, 5×5×5 k-mesh, bands at 32 k-points): 92 s on 16 vCPUs (AMD EPYC).", "Together these used 1.7 vCPU-hours."]}}